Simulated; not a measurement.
{"formula": "Sr3CaBr6Cl2", "space_group": "C2/m", "property": "effective masses", "method": {"name": "r²SCAN+rVV10 without spin–orbit coupling or phonons, as the bare bands' conductivity masses, averaged over each edge's carriers at 300 K", "program": "The DFT code and BoltzTraP2 26.3.1", "known_error": "In our tests against HSE06 with spin–orbit coupling, r²SCAN's mean masses were 8% off for the electrons of 12 semiconductors and 13% off for the holes of nine, which were mostly too light."}, "notes": ["A carrier's mass is the harmonic mean over directions.", "The distance to the next band is the least at one k-point, among the states within 0.1 eV of the edge.", "The remaining notes are on the crystal's structure and ground state.", "The gap of a halide in r²SCAN+rVV10 is typically 25 to 35% too narrow, by our tests."], "values": {"electron_mass_mₑ": 0.44, "electron_masses_by_direction_mₑ": {"along b": 0.4, "at 2° from the normal to the bc plane": 0.42, "at 2° from c": 0.54}, "electron_density_of_states_mass_mₑ": 0.43, "effective_density_of_conduction_states_at_300_K_per_cm3": 7.2e+18, "conduction_bottom_at": "Γ", "distance_to_the_next_conduction_band_eV": 0.03, "hole_mass_mₑ": 2.5, "hole_masses_by_direction_mₑ": {"at 10° from the normal to the ab plane": 1.1, "along b": 5.6, "at 10° from a": 8.1}, "hole_density_of_states_mass_mₑ": 2.8, "effective_density_of_valence_states_at_300_K_per_cm3": 1.2e+20, "valence_top_at": "Γ", "distance_to_the_next_valence_band_eV": 0.06}, "structure": {"cell": {"a": 14.937, "b": 8.74, "c": 6.344, "beta": 93.5}, "sites": [["Sr", "2a", 0, 0, 0], ["Sr", "4f", 0.25, 0.25, 0.5], ["Ca", "2d", 0, 0.5, 0.5], ["Br", "4i", 0.3461, 0, 0.7518], ["Br", "8j", 0.0847, 0.2583, 0.7543], ["Cl", "4i", 0.1673, 0, 0.2595]], "relaxed_in": "r²SCAN+rVV10", "starting_structure": "a calculated one from the Alexandria database"}, "ground_state": {"method": "r²SCAN+rVV10", "program": "dft", "energy_above_hull_meV_per_atom": 76, "magnetic_order": "none"}, "run_times": {"this_property": ["r²SCAN+rVV10 single point with band energies, 6 runs (12 atoms, 24 k-points): from 6 s (bands at 266 k-points) to 18 s (bands at 320 k-points) on 16 vCPUs, summing to 68 s.", "BoltzTraP2, band interpolation and Boltzmann transport (12 atoms, 8 bands, 589 irreducible k-points): 17 s on 4 vCPUs (AMD EPYC).", "Together these used 19 vCPU-minutes."]}}